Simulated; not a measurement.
{"formula": "Cu3Mo2O9", "space_group": "P-1", "property": "band gap and magnetic moments under pressure", "method": {"name": "r²SCAN, from cells of slightly less and more volume with the shape and atoms relaxed, at 0 K", "program": "dft", "known_error": "In our tests of r²SCAN on nine mostly stiff crystals without moments, the gap's dE/d ln V was on average 1.0 eV from the measured one and its dE/dP 7 meV per GPa, though a soft crystal's error per GPa can be many times that, and those tests say nothing of a magnet's slopes."}, "notes": ["The remaining notes are on the crystal's structure and ground state.", "r²SCAN can choose the wrong magnetic order, or give one to a crystal that really has none."], "caution": "Some of these results are doubtful; see the notes after them.", "structure": {"cell": {"a": 7.274, "b": 7.779, "c": 8.066, "alpha": 66.25, "beta": 89.91, "gamma": 66.54}, "sites": [["Cu", "2i", 0.0691, 0.1537, 0.4751], ["Cu", "2i", 0.1311, 0.7847, 0.9085], ["Cu", "2i", 0.2895, 0.905, 0.2689], ["Mo", "2i", 0.2042, 0.285, 0.8125], ["Mo", "2i", 0.4381, 0.3292, 0.2921], ["O", "2i", 0.0287, 0.0185, 0.3346], ["O", "2i", 0.1225, 0.5397, 0.7856], ["O", "2i", 0.0923, 0.2896, 0.6178], ["O", "2i", 0.1371, 0.1271, 0.0227], ["O", "2i", 0.2566, 0.5941, 0.1625], ["O", "2i", 0.3073, 0.1705, 0.3593], ["O", "2i", 0.3885, 0.7599, 0.8407], ["O", "2i", 0.4231, 0.6969, 0.5134], ["O", "2i", 0.4686, 0.1776, 0.8272]], "relaxed_in": "r²SCAN", "starting_structure": "a calculated one from the Materials Project"}, "values": {"gap_slope_with_pressure_meV_per_GPa": -4.1, "gap_slope_with_log_volume_eV": 0.15, "least_direct_gap_slope_with_log_volume_eV": -0.14, "log_moment_slope_with_log_volume": 0.01, "hydrostatic_bulk_modulus_GPa": 37.4}, "ground_state": {"method": "r²SCAN", "program": "dft", "energy_above_hull_meV_per_atom": 2, "band_gap_eV": 1.26, "magnetic_order": "antiferromagnetic"}, "notes_on_the_results": {"notes": ["With 2% less and more volume (steps of 0.02 in ln V), and the shape and atoms relaxed, in the same magnetic order, the pressure changes by +0.78 and −0.72 GPa, which is a bulk modulus of 37.4 GPa. Each 1% of volume changes a by 0.10%, b by 0.76% and c by 0.45%, and the angles too.", "The r²SCAN gap changes by −4 meV when squeezed and by +2 meV when stretched, so dE/d ln V is 0.15 eV and dE/dP is −4.1 meV per GPa.", "The least direct gap changes by +2 meV when squeezed and by −4 meV when stretched, so its dE/d ln V is −0.14 eV and its dE/dP is 3.7 meV per GPa.", "The integral of the spin density's size, which is 0.20 μB per atom, changes by +0.01% when squeezed and by +0.05% when stretched, so d ln m/d ln V is 0.01.", "A slope of under 1 eV in the volume is within the method's error, so even its sign is unsure.", "The remaining notes are on the crystal's structure and ground state.", "Without a U, the gap in r²SCAN of a compound with moments on an open d shell can be several times too narrow."]}, "run_times": {"this_property": ["r²SCAN relaxation in a fixed cell, 11 runs (56 atoms, 60 k-points, spin-polarised): from 4.2 min (3 steps) to 13 min (9 steps) on 16 vCPUs (AMD EPYC), summing to 1.7 h.", "r²SCAN single point with band energies, 3 runs (56 atoms, 60 k-points, spin-polarised): from 1.8 min to 3.9 min (both of those: bands at 38 k-points) on 16 vCPUs (AMD EPYC), summing to 9.0 min.", "Together these used 29 vCPU-hours."]}}